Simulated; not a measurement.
{"formula": "Ba(OH)I·4H2O", "space_group": "P-1", "property": "Raman spectrum", "method": {"name": "harmonic modes at Γ, from force constants by displacements in r²SCAN+rVV10, and Born charges and Raman tensors by perturbation theory in r²SCAN, with Placzek's formula for a powder's areas at 532 nm and 300 K, off resonance", "program": "The DFT code, with our own scripts for the modes, their symmetries and their areas", "known_error": "In our tests on 40 insulators, half of 110 measured Raman lines were met within 1.4%, and nine in ten within 7%; the line of largest area was the one that is measured strongest in 8 of 10 crystals (whose spectra we took from memory), and no efficiency was set against a measured one."}, "notes": ["Strongest means of largest area. Widths aren't calculated, and a narrow line may stand taller.", "Only a few kinds of bond are examined in naming a mode's motion, so it may also stretch others.", "The values leave out spin–orbit coupling.", "The remaining notes are on the crystal's structure and ground state.", "The gap in r²SCAN+rVV10 is typically 20 to 30% too narrow, by our tests.", "With spin–orbit coupling a gap in r²SCAN+rVV10 is usually too narrow, so it needn't be nearer the real one than the gap without."], "caution": "Some of these results are doubtful; see the notes after them.", "values": {"lines_allowed_by_symmetry": 48, "strongest_line_cm-1": 2965, "strongest_line_percent_of_area": 10, "strongest_line_efficiency_1e-9_per_cm_per_sr": 55, "total_efficiency_1e-9_per_cm_per_sr": 530, "lines": [{"frequency_cm-1": 46, "symmetry": "Ag", "area_percent_of_strongest": null, "kinetic_energy_and_motion": "I 89%"}, {"frequency_cm-1": 53, "symmetry": "Ag", "area_percent_of_strongest": 34, "kinetic_energy_and_motion": "Ba 69%, I 22%"}, {"frequency_cm-1": 56, "symmetry": "Ag", "area_percent_of_strongest": 13, "kinetic_energy_and_motion": "I 95%"}, {"frequency_cm-1": 69, "symmetry": "Ag", "area_percent_of_strongest": 10, "kinetic_energy_and_motion": "I 73%"}, {"frequency_cm-1": 82, "symmetry": "Ag", "area_percent_of_strongest": 2, "kinetic_energy_and_motion": "Ba 83%"}, {"frequency_cm-1": 87, "symmetry": "Ag", "area_percent_of_strongest": 5, "kinetic_energy_and_motion": "O 46%, Ba 42%"}, {"frequency_cm-1": 100, "symmetry": "Ag", "area_percent_of_strongest": "<1", "kinetic_energy_and_motion": "O 49%, Ba 45%"}, {"frequency_cm-1": 128, "symmetry": "Ag", "area_percent_of_strongest": 3, "kinetic_energy_and_motion": "O 88%; shifts H₂O groups"}, {"frequency_cm-1": 148, "symmetry": "Ag", "area_percent_of_strongest": 9, "kinetic_energy_and_motion": "O 86%; shifts H₂O groups"}, {"frequency_cm-1": 167, "symmetry": "Ag", "area_percent_of_strongest": 5, "kinetic_energy_and_motion": "O 86%"}, {"frequency_cm-1": 173, "symmetry": "Ag", "area_percent_of_strongest": 13, "kinetic_energy_and_motion": "O 87%; shifts H₂O groups"}, {"frequency_cm-1": 182, "symmetry": "Ag", "area_percent_of_strongest": 6, "kinetic_energy_and_motion": "O 87%; shifts H₂O groups"}, {"frequency_cm-1": 193, "symmetry": "Ag", "area_percent_of_strongest": 4, "kinetic_energy_and_motion": "O 90%; shifts H₂O groups"}, {"frequency_cm-1": 198, "symmetry": "Ag", "area_percent_of_strongest": 9, "kinetic_energy_and_motion": "O 87%; shifts H₂O groups"}, {"frequency_cm-1": 206, "symmetry": "Ag", "area_percent_of_strongest": 14, "kinetic_energy_and_motion": "O 90%; shifts H₂O groups"}, {"frequency_cm-1": 216, "symmetry": "Ag", "area_percent_of_strongest": 6, "kinetic_energy_and_motion": "O 85%; shifts H₂O groups"}, {"frequency_cm-1": 223, "symmetry": "Ag", "area_percent_of_strongest": 9, "kinetic_energy_and_motion": "O 87%; shifts H₂O groups"}, {"frequency_cm-1": 264, "symmetry": "Ag", "area_percent_of_strongest": 2, "kinetic_energy_and_motion": "O 83%; shifts H₂O groups"}, {"frequency_cm-1": 299, "symmetry": "Ag", "area_percent_of_strongest": 7, "kinetic_energy_and_motion": "O 89%; shifts H₂O groups"}, {"frequency_cm-1": 348, "symmetry": "Ag", "area_percent_of_strongest": 2, "kinetic_energy_and_motion": "O 88%; shifts H₂O groups"}, {"frequency_cm-1": 358, "symmetry": "Ag", "area_percent_of_strongest": 6, "kinetic_energy_and_motion": "O 88%; shifts H₂O groups"}, {"frequency_cm-1": 471, "symmetry": "Ag", "area_percent_of_strongest": 28, "kinetic_energy_and_motion": "H 94%; turns H₂O groups"}, {"frequency_cm-1": 482, "symmetry": "Ag", "area_percent_of_strongest": 96, "kinetic_energy_and_motion": "H 95%; turns H₂O groups"}, {"frequency_cm-1": 528, "symmetry": "Ag", "area_percent_of_strongest": 45, "kinetic_energy_and_motion": "H 95%; turns H₂O groups"}, {"frequency_cm-1": 543, "symmetry": "Ag", "area_percent_of_strongest": 27, "kinetic_energy_and_motion": "H 95%; turns H₂O groups"}, {"frequency_cm-1": 556, "symmetry": "Ag", "area_percent_of_strongest": 13, "kinetic_energy_and_motion": "H 96%; turns H₂O groups"}, {"frequency_cm-1": 600, "symmetry": "Ag", "area_percent_of_strongest": 13, "kinetic_energy_and_motion": "H 95%; turns H₂O groups"}, {"frequency_cm-1": 671, "symmetry": "Ag", "area_percent_of_strongest": 17, "kinetic_energy_and_motion": "H 95%; turns H₂O groups"}, {"frequency_cm-1": 689, "symmetry": "Ag", "area_percent_of_strongest": 16, "kinetic_energy_and_motion": "H 94%; turns H₂O groups"}, {"frequency_cm-1": 759, "symmetry": "Ag", "area_percent_of_strongest": 6, "kinetic_energy_and_motion": "H 93%; turns H₂O groups"}, {"frequency_cm-1": 836, "symmetry": "Ag", "area_percent_of_strongest": 3, "kinetic_energy_and_motion": "H 95%; turns OH groups"}, {"frequency_cm-1": 886, "symmetry": "Ag", "area_percent_of_strongest": 2, "kinetic_energy_and_motion": "H 95%; turns H₂O groups"}, {"frequency_cm-1": 917, "symmetry": "Ag", "area_percent_of_strongest": "<1", "kinetic_energy_and_motion": "H 96%; turns H₂O groups"}, {"frequency_cm-1": 1021, "symmetry": "Ag", "area_percent_of_strongest": 2, "kinetic_energy_and_motion": "H 97%; turns H₂O groups"}, {"frequency_cm-1": 1109, "symmetry": "Ag", "area_percent_of_strongest": 1, "kinetic_energy_and_motion": "H 98%; turns H₂O groups"}, {"frequency_cm-1": 1650, "symmetry": "Ag", "area_percent_of_strongest": 3, "kinetic_energy_and_motion": "H 94%; bends H₂O groups"}, {"frequency_cm-1": 1666, "symmetry": "Ag", "area_percent_of_strongest": 8, "kinetic_energy_and_motion": "H 94%; bends H₂O groups"}, {"frequency_cm-1": 1690, "symmetry": "Ag", "area_percent_of_strongest": 1, "kinetic_energy_and_motion": "H 95%; bends H₂O groups"}, {"frequency_cm-1": 1703, "symmetry": "Ag", "area_percent_of_strongest": 11, "kinetic_energy_and_motion": "H 94%; bends H₂O groups"}, {"frequency_cm-1": 2674, "symmetry": "Ag", "area_percent_of_strongest": 35, "kinetic_energy_and_motion": "H 93%; stretches O–H"}, {"frequency_cm-1": 2742, "symmetry": "Ag", "area_percent_of_strongest": 34, "kinetic_energy_and_motion": "H 93%; stretches O–H"}, {"frequency_cm-1": 2965, "symmetry": "Ag", "area_percent_of_strongest": 100, "kinetic_energy_and_motion": "H 94%; stretches O–H"}, {"frequency_cm-1": 3189, "symmetry": "Ag", "area_percent_of_strongest": 42, "kinetic_energy_and_motion": "H 94%; stretches O–H"}, {"frequency_cm-1": 3542, "symmetry": "Ag", "area_percent_of_strongest": 63, "kinetic_energy_and_motion": "H 94%; stretches O–H"}, {"frequency_cm-1": 3590, "symmetry": "Ag", "area_percent_of_strongest": 51, "kinetic_energy_and_motion": "H 94%; stretches O–H"}, {"frequency_cm-1": 3625, "symmetry": "Ag", "area_percent_of_strongest": 36, "kinetic_energy_and_motion": "H 94%; stretches O–H"}, {"frequency_cm-1": 3641, "symmetry": "Ag", "area_percent_of_strongest": 87, "kinetic_energy_and_motion": "H 94%; stretches O–H"}, {"frequency_cm-1": 3697, "symmetry": "Ag", "area_percent_of_strongest": 62, "kinetic_energy_and_motion": "H 94%; stretches O–H"}], "optical_modes_by_where_symmetry_allows_them": {"Raman": "48Ag", "infrared": "45Au"}, "mean_electronic_permittivity": 2.69}, "structure": {"cell": {"a": 6.23, "b": 8.002, "c": 8.017, "alpha": 90.59, "beta": 107.17, "gamma": 90.56}, "sites": [["Ba", "2i", 0.1742, 0.0402, 0.2804], ["O", "2i", 0.159, 0.8455, 0.571], ["O", "2i", 0.1859, 0.8377, 0.9948], ["O", "2i", 0.2118, 0.1741, 0.8356], ["O", "2i", 0.4423, 0.1636, 0.603], ["O", "2i", 0.4921, 0.1821, 0.1502], ["H", "2i", 0.1297, 0.7301, 0.5309], ["H", "2i", 0.1476, 0.2856, 0.8231], ["H", "2i", 0.1609, 0.7239, 0.0264], ["H", "2i", 0.297, 0.8395, 0.6757], ["H", "2i", 0.3156, 0.8293, 0.9426], ["H", "2i", 0.3226, 0.1723, 0.9574], ["H", "2i", 0.3596, 0.1678, 0.6916], ["H", "2i", 0.4712, 0.2998, 0.1698], ["H", "2i", 0.5035, 0.276, 0.6033], ["I", "2i", 0.1667, 0.4978, 0.2855]], "relaxed_in": "r²SCAN+rVV10", "starting_structure": "a measured one from the Crystallography Open Database"}, "ground_state": {"method": "r²SCAN+rVV10", "program": "dft", "energy_above_hull_meV_per_atom": 0, "magnetic_order": "none"}, "notes_on_the_results": {"notes": ["Its lines under 50 cm⁻¹ aren't counted among the strongest, in the shares or in the efficiencies. They lie close to the laser's own line, and their areas go nearly as the inverse square of an unsure frequency. As calculated, and in percent of the strongest line above 50 cm⁻¹, the area is 37 at 46 cm⁻¹.", "The line at 482 cm⁻¹ is 96% as strong as the strongest, so a small error could make them change places.", "In the vibration at 2965 cm⁻¹, with the largest move of an atom taken as 0.1 Å, the first-order changes of length include 0.00 to +0.11 Å for O–H (0.97 to 1.02 Å long, and changing most at 1.01).", "For the three strongest lines above 50 cm⁻¹, the sites with at least 15% of the kinetic energy are: H4 (54%), H6 (21%) and H5 (18%) in the Ag line at 2965 cm⁻¹; H3 (46%) and H1 (31%) in the Ag line at 482 cm⁻¹; H3 (63%) and H1 (24%) in the Ag line at 3641 cm⁻¹. An element's sites are numbered in the structure's order.", "In its harmonic spectrum, by frozen waves, a mode at Γ or on the zone's boundary is too soft, beside the calculation's noise, to be sure of its frequency or that it's real."]}, "run_times": {"this_property": ["r²SCAN+rVV10 finite-difference Γ-point phonons with their ground state (32 atoms, 24 k-points): 4.9 min on 16 vCPUs (AMD EPYC).", "r²SCAN DFPT permittivity and Born charges with their ground state (32 atoms, 24 k-points, further k-points of its own for the field's response): 29 s on 16 vCPUs (AMD EPYC).", "r²SCAN DFPT Raman tensors and χ⁽²⁾ with their ground state (32 atoms, 12 k-points, 36-point k-mesh for the density and further k-points of its own for the field's response): 4.1 min on 16 vCPUs (Intel Xeon).", "Together these used 2.5 vCPU-hours."]}}